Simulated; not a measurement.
{"material": "amorphous Si₆₄Ge₃₁P₅ oxide", "nominal_atomic_percent": {"Ge": 10.25, "O": 66.94, "P": 1.65, "Si": 21.16}, "how_its_cells_were_made": "The learned potential PET-MAD-S 1.6 cooled 6 melts of about 100 atoms (starting temperature 4100 to 4400 K) at 91 to 96 K/ps, with its pressure corrected to DFT's, to 45% of their starting temperature, and then to 300 K in a few ps. VASP, in r²SCAN+rVV10 without spin, then relaxed each glass's atoms and volume at 0 K. Springs kept the hot anions from pairing. So fast a quench leaves more disorder than a real glass has, and the composition may really crystallise or unmix.", "cell": "Number 3 of 6. One cell's values scatter about the glass's.", "atoms_in_the_cell": {"Ge": 10, "O": 67, "P": 2, "Si": 21}, "structure": {"method": "A learned potential's quench, last relaxed in r²SCAN+rVV10 by our DFT code.", "cubic_cell_side_angstrom": 11.541, "positions_angstrom": {"Ge": [[0.49, 3.04, 8.09], [4.96, 8.51, 4.98], [4.85, 8.62, 10.32], [2.0, 7.55, 6.02], [8.8, 8.73, 4.28], [9.52, 7.21, 11.5], [8.35, 1.24, 1.9], [10.36, 11.28, 3.84], [2.88, 0.32, 0.41], [1.29, 9.89, 2.12]], "O": [[11.25, 10.49, 2.57], [2.32, 5.2, 9.74], [4.45, 10.34, 10.06], [0.81, 6.65, 5.14], [2.77, 11.3, 5.57], [4.3, 1.06, 8.53], [3.36, 7.84, 5.01], [0.5, 7.05, 9.05], [6.74, 0.3, 10.91], [6.52, 3.61, 7.79], [11.38, 0.28, 5.12], [0.93, 11.47, 7.44], [1.26, 8.16, 2.21], [11.17, 7.11, 0.43], [4.04, 6.23, 2.33], [11.06, 2.71, 9.52], [2.47, 6.6, 7.41], [9.1, 0.81, 0.36], [2.55, 1.06, 10.42], [8.88, 10.65, 9.8], [9.5, 7.29, 9.78], [10.39, 8.07, 3.97], [7.49, 5.26, 9.5], [9.15, 10.36, 4.72], [10.1, 7.01, 7.27], [9.05, 3.85, 8.22], [1.33, 9.12, 6.4], [11.27, 5.99, 2.84], [8.1, 9.4, 7.65], [6.12, 8.38, 9.14], [4.85, 10.17, 4.36], [1.69, 5.69, 1.3], [5.79, 8.48, 6.5], [8.57, 1.58, 9.42], [6.24, 4.9, 2.78], [2.1, 2.46, 8.22], [6.56, 4.15, 0.24], [3.88, 7.81, 11.35], [7.66, 8.99, 2.99], [7.82, 2.87, 2.13], [6.43, 7.18, 1.52], [9.84, 11.47, 7.38], [4.81, 5.71, 9.69], [6.94, 0.2, 2.0], [8.17, 7.69, 5.51], [1.73, 10.55, 0.55], [9.03, 3.65, 10.86], [3.11, 3.8, 2.7], [8.52, 5.88, 0.41], [5.76, 7.28, 4.02], [3.24, 10.21, 7.84], [9.54, 1.09, 3.14], [5.2, 2.59, 1.88], [2.57, 10.46, 3.12], [3.91, 1.18, 3.7], [4.53, 11.49, 0.9], [5.87, 10.7, 7.86], [10.63, 9.25, 8.47], [3.98, 3.31, 9.81], [3.71, 4.63, 0.22], [6.31, 9.58, 0.68], [0.59, 4.75, 7.8], [7.85, 5.64, 7.04], [11.2, 2.18, 6.84], [9.84, 5.72, 5.09], [8.69, 8.54, 0.68], [2.6, 1.64, 1.5]], "P": [[7.6, 4.52, 8.11], [3.79, 4.81, 10.22]], "Si": [[8.98, 6.49, 6.24], [3.56, 11.19, 4.17], [6.43, 3.63, 1.78], [9.46, 2.91, 9.51], [6.5, 9.21, 7.76], [7.85, 4.75, 11.02], [3.72, 2.28, 2.49], [8.32, 0.44, 10.52], [10.6, 7.65, 8.66], [10.98, 6.58, 4.3], [9.35, 10.23, 8.31], [7.28, 8.55, 1.49], [5.61, 6.4, 2.68], [3.22, 1.99, 9.27], [0.58, 6.77, 1.69], [1.5, 5.9, 8.5], [3.12, 5.09, 1.68], [4.46, 11.0, 8.57], [2.06, 10.52, 6.79], [11.17, 0.56, 6.7], [6.09, 11.21, 0.72]]}}, "density": {"method": "The volume that VASP's r²SCAN+rVV10 gave after the learned potential's quench.", "known_error": "It was 4% from the measured density (root mean square) in 45 oxide glasses and dense films.", "g_per_cm3": 2.65}, "thermal_conductivity": {"method": "Calculated by the harmonic theory of Allen and Feldman, in r²SCAN+rVV10 without spin, by our plane-wave PAW DFT code. That relaxed the cell's atoms again at its volume, to 0.003 eV/Å, and found its force constants by perturbation theory, at 500 eV and Γ. They were interpolated to 4×4×4 wavevectors, with the long-ranged forces of the Born charges. A mode's diffusivity sums its couplings to the others by the heat flux, and we gave that sum's delta function a Gaussian's standard deviation of 1.4 meV, which is four spacings of the lower half of the modes. The modes have Bose–Einstein statistics, and the structure is frozen at every temperature. Anharmonicity, the long free paths of sound waves, any electrons' heat and a film's interfaces are left out.", "known_error": "It usually reads low, and it failed its check on films. For about 55 bulk oxide glasses at room temperature, it gave a median 0.8 of the measured value, and 0.65 to 1.1 for eight in ten. About a quarter of those were measured as diffusivities, which we multiplied by our own heat capacities. For 19 oxide and nitride films the median was 0.8 too, but that range was 0.5 to 1.6, and it predicted the changes between one laboratory's films no better than assuming none. In–Zn and In–Ga–Zn oxides read 0.45 to 0.75, and no oxide of Hf or Zr could be checked. Other temperatures are nearly unchecked, and the cold values can be much lower still, as Si₃N₄'s was at 100 K.", "at_300_k_w_per_m_k": 0.675, "along_x_y_and_z_at_300_k_w_per_m_k": [0.644, 0.731, 0.649], "by_temperature_w_per_m_k": {"100 K": 0.384, "150 K": 0.504, "200 K": 0.581, "250 K": 0.635, "300 K": 0.675, "400 K": 0.73, "500 K": 0.766, "600 K": 0.79}}, "dielectric_response": {"method": "Perturbation theory in r²SCAN+rVV10 by our DFT code, on a shifted 2×2×2 mesh, with the ions' part from the harmonic modes at Γ. One soft mode can dominate that part in a cell.", "known_error": "These weren't themselves checked against measurements. In 356 oxide cells both constants were a median 2% above those of a method in VASP, whose static constant erred by about 25% against measured oxides. That one was 1.6 to 1.8 times too high for five of nine films with much La or Zr, and only 0.4 to 0.6 of the four highest measured constants, those of Nb₂O₅, SrTa₂O₆, LaLuO₃ and a bismuth borate.", "electronic_dielectric_constant": 2.27, "static_dielectric_constant": 4.49, "mean_born_charges_e": {"Ge": 3.18, "O": -1.59, "P": 3.47, "Si": 3.24}}, "run_times": ["r²SCAN+rVV10 relaxation, perturbation theory with a field and Allen–Feldman sums in our DFT code (100 atoms): 559 s on 16 vCPUs (AMD EPYC)."]}